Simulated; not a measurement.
{"formula": "Sr6Rh2Sn", "space_group": "Immm", "property": "Mössbauer parameters", "of": {"nucleus": "119Sn"}, "method": {"name": "r²SCAN", "program": "dft", "known_error": "In our tests its isomer shifts missed 27 measured ones by 0.12 mm/s on average, and its splittings were typically a quarter off, and too large for tin(II)."}, "notes": ["The parameters are for atoms at rest. Velocities are for the γ ray of 23.87 keV. The splitting has the sign of eQVzz, for the excited level's tabulated quadrupole moment Q of −132 mb (Stone, IAEA, INDC(NDS)-0833, 2021). A site's number counts its element's sites in the structure's order.", "The hyperfine field rests on the calculated magnetic order, leaves out its orbital and dipolar parts, and isn't given as a value. At Sb in Pd₂MnSb it was 15% too large (Phys. Rev. C 13, OSTI 7362589).", "The isomer shift is against CaSnO₃ or SnO₂, from the density at the nucleus by a straight line that is fitted to the measured shifts of 27 sites. How well it ranks similar crystals hasn't been tested.", "Spin–orbit coupling is left out, which can move the gradients at and beside Sn. In our tests it moved some heavy elements' by next to nothing, and Bi's in Bi₂Se₃ by over half.", "The gradients are those of the magnetic state, whose order, uneven filling of the orbitals or slight distortion can give a site a gradient or an asymmetry that the structure's symmetry forbids.", "The remaining notes are on the crystal's structure and ground state.", "The magnetic orders were compared without spin–orbit coupling, which is strong on Rh, and can change which is lowest.", "r²SCAN can give a metal moments that are too large, or that the real one lacks, and can choose the wrong order."], "values": {"sites": {"Sn1": {"isomer_shift_mm_per_s": 1.88, "quadrupole_splitting_mm_per_s": 0.49, "Vzz_1e21_V_per_m2": -5.87, "asymmetry": 0.26, "Vzz_axis": "along c", "contact_hyperfine_field_T": null}, "Sn2": {"isomer_shift_mm_per_s": 2.03, "quadrupole_splitting_mm_per_s": -0.95, "Vzz_1e21_V_per_m2": 11.1, "asymmetry": 0.44, "Vzz_axis": "along b", "contact_hyperfine_field_T": null}}, "mean_isomer_shift_mm_per_s": 1.95}, "structure": {"cell": {"a": 10.346, "b": 10.414, "c": 11.307}, "sites": [["Sr", "8l", 0, 0.2972, 0.2336], ["Sr", "8m", 0.1888, 0, 0.171], ["Sr", "8n", 0.2913, 0.3186, 0], ["Rh", "4g", 0, 0.1303, 0], ["Rh", "4i", 0, 0, 0.3869], ["Sn", "2b", 0, 0.5, 0.5], ["Sn", "2d", 0.5, 0, 0.5]], "relaxed_in": "r²SCAN", "starting_structure": "a calculated one from the Alexandria database"}, "ground_state": {"method": "r²SCAN", "program": "dft", "energy_above_hull_meV_per_atom": 39, "magnetic_order": "ferromagnetic"}, "notes_on_the_results": {"notes": ["At Sn1 the calculation gives a contact hyperfine field of −6.0 T, counted as positive along the crystal's net spin moment.", "At Sn2 the calculation gives a contact hyperfine field of −13.1 T, counted as positive along the crystal's net spin moment.", "By Löwdin's projections, Sn1's valence shell holds 1.38 s and 3.29 p electrons, of which the p orbital along the axis of Vzz holds 1.15 electrons, and the two across it 1.07 each on average; Sn2's valence shell holds 1.36 s and 3.19 p electrons, of which the p orbital along the axis of Vzz holds 0.97 electrons, and the two across it 1.11 each on average. These counts move charge from anions to cations, so they compare only between sites with like neighbours, and to about 0.03 electron. In our tests an imbalance of under 0.2 electron followed the gradient poorly. In a few test crystals an s electron was worth about +3.6 mm/s of shift, and a p electron −0.4."]}, "run_times": {"this_property": ["r²SCAN single point with electric field gradients (18 atoms, 288 k-points, spin-polarised): 8.2 min on 32 vCPUs (AMD EPYC).", "r²SCAN single point with electric field gradients (18 atoms, 192 k-points, spin-polarised): 2.5 min on 16 vCPUs (AMD EPYC).", "r²SCAN single point (18 atoms, 192 k-points, spin-polarised): 2.6 min on 16 vCPUs (Intel Xeon).", "Together these used 5.7 vCPU-hours."]}}